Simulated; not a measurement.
{"formula": "Tb7RhI12", "space_group": "R-3", "property": "point defect", "of": {"defect": "Rh vacancy"}, "method": {"name": "r²SCAN+rVV10 supercell at one k-point, searched from several starting structures in PBEsol, corrected for its size, and set against HSE06's band edges", "program": "VASP 6.6.1, with our DFT code for the band edges and the permittivity, our DFT code for the search for higher spins, and pydefect 0.10.1 for the correction"}, "notes": ["I₂ is taken as no richer than at 1000 K and 1 bar, and all else is at 0 K.", "The remaining notes are on the crystal's structure and ground state.", "Tb is calculated as trivalent, with its 4f electrons held in the core, so their moment and levels are left out. Its PAW file is pslibrary's, regenerated with an added f projector that was set by agreement with VASP.", "The ground state's values with spin–orbit coupling are our DFT code's without it, plus the changes that VASP finds in r²SCAN, since our DFT code can't add it with our PAW files that hold 4f electrons in the core."], "caution": "Some of these results are doubtful; see the notes after them.", "structure": {"cell": {"a": 15.436, "c": 10.733}, "sites": [["Tb", "3a", 0, 0, 0], ["Tb", "18f", 0.0442, 0.16, 0.3591], ["Rh", "3b", 0, 0, 0.5], ["I", "18f", 0.016, 0.5876, 0.16], ["I", "18f", 0.0507, 0.1817, 0.8401]], "relaxed_in": "r²SCAN+rVV10", "starting_structure": "a calculated one from the Materials Project"}, "values": {"host_band_gap_eV": 0.45, "stable_charges": null, "transition_levels": [{"charges": "0/-1", "above_valence_band_eV": null, "below_conduction_band_eV": null}], "formation_energy_with_fermi_level_at_valence_band_top_eV": {"0": 1.12, "-1": null}, "formation_energy_with_fermi_level_in_mid_gap_eV": null, "growth_for_these_energies": {"favours_the_defect": "most", "chemical_potentials_from_elements_at_0_K_eV": {"Rh": -2.31}, "in_equilibrium_with": ["elemental Tb", "solid TbI₂ from Alexandria"]}, "opposite_growth": {"chemical_potentials_from_elements_at_0_K_eV": {"Rh": -1.63}, "in_equilibrium_with": ["solid Tb₆RhI₁₀ (structure by analogy)", "solid TbI₃ (structure by analogy)"], "adds_to_formation_energy_eV": 0.69}, "unpaired_electrons": {"0": null, "-1": null}}, "ground_state": {"method": "r²SCAN+rVV10", "program": "our DFT code", "energy_above_hull_meV_per_atom": 0, "magnetic_order_without_4f_moments": "none"}, "notes_on_the_results": {"notes": ["Charges from +3 to −1 were calculated, in a supercell of 60 atoms whose images lie 10.7 Å apart. There, at one mean-value k-point, away from Γ, VASP relaxed 17 defect structures with PBEsol, and then, with r²SCAN+rVV10, the best at each charge that the defect held. A relaxation stops, often at its first step in the second functional, once it is predicted to gain under 4 meV more in the first or 8 meV in the second, and that gain is counted. One that runs out of steps may have up to 50 meV left. The size correction (after Kumagai and Oba) uses a static permittivity of 10.1 to 18.6 by axis, from our DFT code's perturbation theory with r²SCAN. That functional gives this crystal a direct gap of only 0.19 eV, so the permittivity is a rough one, from a coarse k-mesh that avoids the points of high symmetry.", "Aligned by the mean electrostatic potential, HSE06's valence-band top lies 0.13 eV below r²SCAN+rVV10's, and its conduction-band bottom 0.18 eV above r²SCAN+rVV10's, whose gap is 0.14 eV with the supercell's settings. These values leave out spin–orbit coupling, which hardly changes the ground state's gap. The 4f electrons of Tb are held in the core, so any band edge, level or trapping that they would bring is left out. Unless it is said below, a deep level stays put while those edges move, so its depth changes by that edge's shift.", "At a charge of 0, with three unpaired electrons and 75% of the atoms' spin on four Tb, its 6 nearest Tb (at first 2.68 Å away) move about 0.1 Å inwards. At a charge of −1, with four unpaired electrons and 79% of the atoms' spin on six Tb, its 6 nearest Tb (at first 2.68 Å away) move about 0.1 Å inwards.", "Where a closed shell's last filled and first empty orbitals lay close in energy and were at least partly localised, our DFT code relaxed it in r²SCAN+rVV10 both without spin and as a triplet. For the charge of +1, where they lay 0.10 eV apart, the triplet puts a hole into the valence band, and so isn't counted as a state of the defect; its total energy is 0.93 eV lower than the closed shell's. With the true, wider gap the defect might hold such a triplet, so the spin at +1 is unsure in r²SCAN+rVV10. For the charge of −1, where they lay 0.07 eV apart, the triplet was then relaxed in VASP too, and there it lies 0.76 eV lower than the closed shell, and so takes its place. The same test on that triplet gave a quintet, which was then relaxed in VASP too, and there it lies 0.30 eV lower than the triplet, and so takes its place. The same test on that quintet gave a septet, which was then relaxed in VASP too, and there it lies 0.01 eV higher than the quintet. So the spin at −1 is unsure in r²SCAN+rVV10. No state with opposed spins and no net moment was sought.", "For the charge of +1 and −1 the higher spin is passed over only for how its spread carriers are counted. With the true, wider gap the defect might hold them otherwise than in r²SCAN+rVV10, and that spin might then be the lower. So the energy at a charge of +1 or −1 turns on that, and isn't settled. That leaves the list of stable charges and the level (0/−1) unsettled.", "The spin isn't settled, since with one unpaired electron the charge of 0 lies only about 0.02 eV higher than with three.", "This method gives each carrier all of its band edge's move from r²SCAN to HSE06, or none of it, though a carrier may really take a part. Carriers that several atoms near the defect share are given none, which may leave the calculated state too low at a charge of +3, +1, 0 and −1. Carriers in a wide orbital are given all of it, which raises the calculated state by 0.5 eV at a charge of +3, and may be too much. So the energy at a charge of +3 turns on that, and isn't settled.", "These numbers aren't settled, and are only for information. The charges that came out stable are 0 and −1. With the Fermi level at the valence-band top, the formation energy came out at 2.79 eV at a charge of +3, 2.02 eV at +1 and 1.20 eV at −1. Counted from the valence-band top, the runs put the level (0/−1) at 0.08 eV. In mid-gap the formation energy came out at 0.97 eV.", "Each charge's spin was chosen at a k-point that splits degenerate levels, and in PBEsol unless another came close there or a triplet was run as above, so a higher one may be the true one.", "The remaining notes are on the crystal's structure and ground state.", "The ground state's band edges weren't searched for again with spin–orbit coupling, so its gap with that may be too wide.", "In r²SCAN+rVV10, a gap as narrow as this crystal's is often half the real one, or less."], "on_the_method": {"known_error": "This sort of defect wasn't checked systematically, but donors' levels deeper than 0.1 eV were 0.4 eV from measured ones on average, and anion vacancies' 0.6 eV; formation energies were 0.5 eV off for Schottky and Frenkel pairs, nearly all in halides, and a like calculation of neutral oxygen vacancies was 0.8 eV off."}}, "run_times": {"this_property": ["Our DFT code, r²SCAN single point (20 atoms, 3×3×3 k-mesh): 43 s on 4 vCPUs (Intel Xeon).", "Our DFT code, r²SCAN single point (20 atoms, 4×4×4 k-mesh): 16 s on 16 vCPUs (Intel Xeon).", "Our DFT code, r²SCAN single point with band energies, 3 runs (20 atoms, 28 k-points): from 14 s (bands at 15 k-points) to 22 s (bands at 46 k-points) on 16 vCPUs (AMD EPYC), summing to 55 s.", "Our DFT code, r²SCAN single point with band energies (20 atoms, 3×3×3 k-mesh, bands at 4 k-points): 22 s on 4 vCPUs (Intel Xeon).", "Our DFT code, HSE06 single point with band energies, 2 runs (20 atoms, 3×3×3 k-mesh): 8.9 min (bands at 4 k-points) and 14 min (bands at 9 k-points) on 32 vCPUs (Intel Xeon).", "Our DFT code, HSE06 single point (20 atoms, 3×3×3 k-mesh): 2.7 min on 32 vCPUs (Intel Xeon).", "Our DFT code, r²SCAN DFPT permittivity and Born charges with their ground state (20 atoms, 3×3×3 k-mesh): 8.7 min on 16 vCPUs (AMD EPYC).", "Our DFT code, r²SCAN DFPT Γ-point phonons with their ground state (20 atoms, 3×3×3 k-mesh): 59 min on 16 vCPUs (Intel Xeon).", "pydefect, finite-size charge corrections, 23 runs: 2 to 5 s each on 4 vCPUs, summing to 70 s.", "Our DFT code, r²SCAN+rVV10 relaxation of a supercell's atoms, to compare its spins, 2 runs (59 atoms, 1 k-point, 2 steps): 2.2 to 4.5 min each on 4 vCPUs (Intel Xeon).", "Our DFT code, r²SCAN+rVV10 relaxation of a supercell's atoms, to compare its spins, 6 runs (59 atoms, 1 k-point, spin-polarised): from 98 s (2 steps) to 7.9 min (4 steps) on 16 vCPUs (Intel Xeon), summing to 26 min.", "Its runs, timed or not, include those on the perfect crystal, and any on an element, but not those behind its hull of competing phases."]}}